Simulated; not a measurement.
{"formula": "GdMn3V4O12", "space_group": "R-3", "property": "infrared spectrum", "method": {"name": "r²SCAN+U (U = 1.7 eV on Mn and 1 eV on V), from the harmonic vibrations at Γ and the Born charges, with those charges from Berry phases, and with the electronic permittivity in HSE06", "program": "dft", "known_error": "In our tests of r²SCAN on 200 measured infrared and Raman lines of 41 crystals, half of the frequencies were within 1.6% and nine in ten within 7%, soft ones worst, but no intensity was compared with a measurement; none of those tests was on a magnet."}, "notes": ["In our tests HSE06's electronic permittivity was 5% below the measured one in MnO, and 7 to 25% below PBEsol+U's in four oxides.", "By symmetry, the optical modes are 6Ag + 6Eg, seen in Raman spectra alone; and 13Au + 13Eu, seen in infrared spectra alone.", "Only a few kinds of bond are examined in naming a mode's motion, so it may also stretch others.", "An imaginary frequency means that in r²SCAN+U the crystal would distort along that vibration.", "The lines are at their harmonic, transverse frequencies, and a negative one is imaginary. Stability away from Γ wasn't calculated. Intensities are areas, averaged over directions and for a mole of the formula as it's written. A relative one has the largest as 100, and is null where symmetry forbids the line. Brackets give the direction of the field that is absorbed. Only the main shares of the kinetic energy are given.", "The remaining notes are on the crystal's structure and ground state.", "The crystal's structure is within 0.1 Å of space group Im-3.", "In our tests on oxides, the gap in r²SCAN with a U missed measured ones by 0.5 eV on average, and was about as often too wide as too narrow.", "r²SCAN+U can choose the wrong magnetic order, or give one to a crystal that really has none.", "With a U, an order of the d orbitals can distort a crystal far more than it really does."], "values": {"infrared_active_lines": 26, "strongest_line_cm-1": null, "as_calculated_for_the_unstable_structure": {"strongest_line_cm-1": 526, "its_intensity_km_per_mol": 2700, "total_intensity_km_per_mol": 13519, "highest_polar_longitudinal_frequency_cm-1": 619, "lines": [{"frequency_cm-1": -358, "symmetry": "Eg", "relative_intensity": null, "raman_active": true, "kinetic_energy": "O 100%", "motion": "stretches V–O"}, {"frequency_cm-1": 76, "symmetry": "Eu (⊥ c)", "relative_intensity": 17, "raman_active": false, "kinetic_energy": "Gd 71%"}, {"frequency_cm-1": 85, "symmetry": "Au (∥ c)", "relative_intensity": 6, "raman_active": false, "kinetic_energy": "Gd 69%"}, {"frequency_cm-1": 108, "symmetry": "Eu (⊥ c)", "relative_intensity": 10, "raman_active": false, "kinetic_energy": "Mn 78%"}, {"frequency_cm-1": 108, "symmetry": "Au (∥ c)", "relative_intensity": 5, "raman_active": false, "kinetic_energy": "Mn 74%"}, {"frequency_cm-1": 188, "symmetry": "Au (∥ c)", "relative_intensity": 0, "raman_active": false, "kinetic_energy": "Mn 66%, O 29%"}, {"frequency_cm-1": 189, "symmetry": "Eu (⊥ c)", "relative_intensity": 2, "raman_active": false, "kinetic_energy": "Mn 68%, O 26%"}, {"frequency_cm-1": 217, "symmetry": "Ag", "relative_intensity": null, "raman_active": true, "kinetic_energy": "O 100%"}, {"frequency_cm-1": 229, "symmetry": "Eu (⊥ c)", "relative_intensity": 0, "raman_active": false, "kinetic_energy": "V 89%"}, {"frequency_cm-1": 241, "symmetry": "Eu (⊥ c)", "relative_intensity": 12, "raman_active": false, "kinetic_energy": "O 38%, V 37%, Mn 25%"}, {"frequency_cm-1": 244, "symmetry": "Au (∥ c)", "relative_intensity": 11, "raman_active": false, "kinetic_energy": "O 41%, V 38%, Mn 21%"}, {"frequency_cm-1": 245, "symmetry": "Eg", "relative_intensity": null, "raman_active": true, "kinetic_energy": "O 100%"}, {"frequency_cm-1": 250, "symmetry": "Au (∥ c)", "relative_intensity": 1, "raman_active": false, "kinetic_energy": "V 87%"}, {"frequency_cm-1": 273, "symmetry": "Eg", "relative_intensity": null, "raman_active": true, "kinetic_energy": "O 100%"}, {"frequency_cm-1": 302, "symmetry": "Au (∥ c)", "relative_intensity": 1, "raman_active": false, "kinetic_energy": "O 43%, V 34%, Mn 22%"}, {"frequency_cm-1": 305, "symmetry": "Eu (⊥ c)", "relative_intensity": 5, "raman_active": false, "kinetic_energy": "O 41%, V 37%, Mn 22%"}, {"frequency_cm-1": 311, "symmetry": "Au (∥ c)", "relative_intensity": 20, "raman_active": false, "kinetic_energy": "V 50%, O 44%"}, {"frequency_cm-1": 315, "symmetry": "Eu (⊥ c)", "relative_intensity": 25, "raman_active": false, "kinetic_energy": "O 52%, V 44%"}, {"frequency_cm-1": 386, "symmetry": "Ag", "relative_intensity": null, "raman_active": true, "kinetic_energy": "O 100%", "motion": "stretches Mn–O"}, {"frequency_cm-1": 408, "symmetry": "Au (∥ c)", "relative_intensity": 11, "raman_active": false, "kinetic_energy": "V 56%, Mn 29%"}, {"frequency_cm-1": 414, "symmetry": "Eu (⊥ c)", "relative_intensity": 34, "raman_active": false, "kinetic_energy": "V 57%, Mn 30%"}, {"frequency_cm-1": 429, "symmetry": "Eu (⊥ c)", "relative_intensity": 76, "raman_active": false, "kinetic_energy": "V 51%, O 27%, Mn 20%"}, {"frequency_cm-1": 430, "symmetry": "Au (∥ c)", "relative_intensity": 51, "raman_active": false, "kinetic_energy": "V 52%, O 25%, Mn 21%"}, {"frequency_cm-1": 445, "symmetry": "Ag", "relative_intensity": null, "raman_active": true, "kinetic_energy": "O 100%", "motion": "stretches V–O"}, {"frequency_cm-1": 449, "symmetry": "Ag", "relative_intensity": null, "raman_active": true, "kinetic_energy": "O 100%"}, {"frequency_cm-1": 460, "symmetry": "Eg", "relative_intensity": null, "raman_active": true, "kinetic_energy": "O 100%", "motion": "stretches Mn–O"}, {"frequency_cm-1": 468, "symmetry": "Ag", "relative_intensity": null, "raman_active": true, "kinetic_energy": "O 100%"}, {"frequency_cm-1": 492, "symmetry": "Eg", "relative_intensity": null, "raman_active": true, "kinetic_energy": "O 100%", "motion": "stretches Mn–O"}, {"frequency_cm-1": 517, "symmetry": "Eu (⊥ c)", "relative_intensity": 38, "raman_active": false, "kinetic_energy": "O 89%", "motion": "stretches V–O"}, {"frequency_cm-1": 524, "symmetry": "Au (∥ c)", "relative_intensity": 32, "raman_active": false, "kinetic_energy": "O 88%", "motion": "stretches V–O"}, {"frequency_cm-1": 526, "symmetry": "Eu (⊥ c)", "relative_intensity": 100, "raman_active": false, "kinetic_energy": "O 86%", "motion": "stretches V–O"}, {"frequency_cm-1": 531, "symmetry": "Au (∥ c)", "relative_intensity": 30, "raman_active": false, "kinetic_energy": "O 88%", "motion": "stretches V–O"}, {"frequency_cm-1": 552, "symmetry": "Au (∥ c)", "relative_intensity": 8, "raman_active": false, "kinetic_energy": "O 79%", "motion": "stretches Mn–O"}, {"frequency_cm-1": 554, "symmetry": "Eu (⊥ c)", "relative_intensity": 6, "raman_active": false, "kinetic_energy": "O 79%", "motion": "stretches Mn–O"}, {"frequency_cm-1": 589, "symmetry": "Eu (⊥ c)", "relative_intensity": 0, "raman_active": false, "kinetic_energy": "O 91%", "motion": "stretches Mn–O and V–O"}, {"frequency_cm-1": 591, "symmetry": "Au (∥ c)", "relative_intensity": 0, "raman_active": false, "kinetic_energy": "O 89%", "motion": "stretches Mn–O and V–O"}, {"frequency_cm-1": 592, "symmetry": "Ag", "relative_intensity": null, "raman_active": true, "kinetic_energy": "O 100%", "motion": "stretches V–O"}, {"frequency_cm-1": 593, "symmetry": "Eg", "relative_intensity": null, "raman_active": true, "kinetic_energy": "O 100%", "motion": "stretches V–O"}]}}, "structure": {"cell": {"a": 10.535, "c": 6.441}, "sites": [["Gd", "3a", 0, 0, 0], ["Mn", "9e", 0.5, 0, 0], ["V", "3b", 0, 0, 0.5], ["V", "9d", 0.5, 0, 0.5], ["O", "18f", 0.0158, 0.1588, 0.6824], ["O", "18f", 0.0442, 0.2627, 0.0828]], "relaxed_in": "r²SCAN+U (U = 1.7 eV on Mn and 1 eV on V)", "starting_structure": "a calculated one from the Open Quantum Materials Database"}, "ground_state": {"method": "r²SCAN+U", "program": "dft", "energy_above_hull_meV_per_atom": 40, "magnetic_order": "ferromagnetic"}, "notes_on_the_results": {"notes": ["No line or strength counts as a value, since the structure is unstable.", "The Born charges, as means over directions and each element's atoms, are 4.28 for Gd, 3.34 for Mn, 2.45 for V and −2.01 for O. A line's dipole needn't follow from the mean Born charges, since their principal values run from 2.06 to 4.61 for Mn, from 1.32 to 3.73 for V and from −2.71 to −1.19 for O. A flat surface's strongest phonon polariton, at which the permittivity is −1, lies at 605 cm⁻¹.", "The remaining notes are on the crystal's structure and ground state.", "The crystal's relaxation began in space group Im-3 with 20 atoms in the primitive cell, and didn't keep that symmetry."]}, "run_times": {"this_property": ["r²SCAN+U finite-difference Γ-point phonons with their ground state (20 atoms, 6×6×6 k-mesh, spin-polarised): 34 min on 16 vCPUs (Intel Xeon).", "r²SCAN+U single point with Berry-phase polarisation, 21 runs (20 atoms, 6×6×6 k-mesh, spin-polarised): 23 s to 4.0 min each on 16 vCPUs, summing to 39 min.", "HSE06 single point (20 atoms, 32 k-points, spin-polarised): 3.9 min on 16 vCPUs (AMD EPYC).", "HSE06 DFPT permittivity and Born charges with their ground state (20 atoms, 32 k-points, further k-points of its own for the field's response, spin-polarised): 9.1 min on 32 vCPUs (Intel Xeon).", "Together these used 25 vCPU-hours."]}}